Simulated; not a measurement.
{"material": "amorphous SiO₂/largely crystalline HfO₂ with an oxide layer of Ta, at 3.6×10¹⁴ cations/cm²", "family": "thinner and thicker dipole layers between amorphous silica and largely crystalline hafnia", "design": {"dopant": "Ta", "codopant": null, "share": 50, "cations": 4}, "added_cations_1e14_per_cm2": {"Ta": 3.63}, "method": "Learned potentials made this structure. NEP89 quenched the two films, and PET-MAD relaxed them, and then, with every mass set to 25 u, melted the middle of the stack at 5000 K, held it at 3200 K for 4.5 ps, cooled it to 1400 K in 9 ps and then to 100 K, and relaxed it. r²SCAN at 500 eV (PAW, Γ point, dipole correction) then relaxed it for up to 12 steps, towards 0.12 eV/Å. Atoms tagged 0 stayed where the potentials put them, and those tagged 2 moved as one body. The undoped stacks' and crystalline oxides' values were calculated beforehand in the DFT code, with the same PAW files. A threshold shift is the vacuum step of a blank, which is the same stack with a layer of HfO₂, less this stack's. The blank's layer has as many cations as this one. What HSE06 adds to the blank is taken from a blank with eight. No cell was tested for whether bonds still join the silica to the hafnia.", "check_against_measurements": "At this dose the method failed its check. With La, Al and Y, mean shifts from the blank were 0.165 V off, where predicting no shift gives 0.166, though the three came out in the measured order. From the stack with no layer, which wasn't the check's zero, they were 0.05 V off. The measured values were interpolated or scaled from other doses, and the other elements and quantities are unchecked at this one. Measured with Ta alone, in other stacks: about +0.1 V from a cap of unknown dose (Sato et al., VLSI Symposium 2008).", "limits": "There is no silicon channel, gate metal or fixed charge, and the layer was put at the interface by hand. The potentials have no explicit long-range electrostatics. PET-MAD's energies favour large dipoles more than r²SCAN's do, so it probably exaggerates differences between layers. The slab's free faces can set its gap. The melt's height is fixed by an assumed volume for each oxide, which the added thickness mostly repeats.", "note": "This is one small glass. Its step scatters from glass to glass by 0.6 to 1.2 V, depending on the layer, so only the mean of many is a prediction. A state's shares are as the DFT code divides it among the atoms, and another division would give other shares.", "zero_of_the_shifts": "The blank only adds HfO₂ to HfO₂, which should shift nothing, yet its vacuum step lies 0.21 ± 0.05 V from that of the stack with no layer, for an unknown cause. So the zero of these shifts is unsure by about that much, and those from the blank were mostly more negative than the measured ones.", "threshold_shift_of_all_cells_V": {"mean": -0.264, "standard_error": 0.068, "cells": 128, "mean_from_the_stack_with_no_layer": -0.051}, "r2SCAN": {"vacuum_step_hafnia_less_silica_eV": -1.398, "slab_gap_eV": 4.229, "highest_filled_state_shares": {"Si": 0.01, "O": 0.95, "Hf": 0.04, "Ta": 0.01}, "lowest_empty_state_shares": {"Si": 0.0, "O": 0.4, "Hf": 0.59, "Ta": 0.01}, "threshold_shift_V": -0.146, "largest_force_left_eV_per_angstrom": 0.061, "dopants": {"Ta": {"effective_coordination_number": 4.95, "oxygen_bond_angstrom": 1.94, "share_of_its_oxygens_on_Si": 0.33, "share_of_its_oxygens_on_Hf": 0.56}}, "Si_O_Si_bridges": 44, "oxygens_on_one_Si": 8, "O_O_bonds": 0}, "structure_from_the_learned_potentials": {"cell_angstrom": [10.5, 10.5, 28.0], "elements": "Si O Si Si Si O O O O Si O O Si O O O O O Si O O Si O O Si Si O Si O Si O O O O Si O O Si O Si O O O Si Si O Si Si Si O Si O O O Si O O O O O O O O Si O O O O O Si O O O Hf Hf Hf Hf Hf Hf O Hf O Hf O O O O O Hf Hf O O O O Hf O O O Hf O O O O O Hf O O O O Hf Hf Hf Hf O O O O O O O O Hf O Hf O O O Hf O O O O Hf O O O O Hf O Hf O O Hf O O O Ta O O Ta Ta O O O O Ta O O", "tags": "11110110001110111110001100100110001001000111100100111100011001000011011112122121111121212221122221111212121121221211221111211221112211222222122211111111111111", "positions_angstrom": [[9.201, 10.093, 10.762], [0.186, 10.084, 11.332], [5.366, 8.694, 10.735], [2.259, 7.392, 9.435], [8.864, 7.868, 6.248], [10.057, 2.298, 12.065], [1.314, 6.296, 10.188], [5.533, 2.681, 6.585], [7.373, 4.471, 5.945], [2.384, 2.802, 8.801], [0.065, 3.896, 14.307], [9.277, 3.874, 10.149], [4.63, 5.766, 11.583], [10.433, 10.126, 8.476], [4.352, 9.665, 9.945], [8.884, 0.906, 9.786], [8.95, 8.587, 10.152], [3.453, 1.799, 9.574], [7.939, 7.634, 9.311], [9.747, 3.645, 5.296], [7.304, 3.575, 8.389], [9.928, 2.061, 5.676], [4.956, 7.359, 11.523], [2.554, 0.501, 11.945], [4.35, 5.27, 8.705], [6.373, 3.944, 7.096], [2.246, 8.607, 10.538], [0.784, 9.171, 7.464], [3.167, 4.187, 8.586], [1.491, 5.717, 11.705], [1.067, 4.19, 11.61], [6.188, 0.344, 5.566], [8.029, 0.079, 7.412], [1.421, 7.861, 8.149], [0.071, 3.21, 10.839], [2.064, 2.247, 7.337], [4.922, 0.519, 7.919], [6.614, 0.644, 11.75], [10.311, 8.581, 6.327], [8.949, 4.845, 6.078], [3.718, 6.763, 8.784], [3.066, 5.778, 11.945], [8.088, 10.445, 11.869], [8.502, 4.59, 8.953], [4.64, 0.705, 9.478], [1.906, 10.106, 6.781], [2.13, 1.106, 6.204], [10.325, 2.395, 13.692], [5.07, 1.144, 6.419], [5.334, 5.141, 7.436], [2.659, 1.301, 13.39], [5.793, 9.663, 12.03], [5.99, 1.092, 10.309], [8.003, 6.025, 9.565], [7.746, 10.481, 5.806], [3.649, 1.097, 5.62], [9.071, 6.394, 5.573], [5.05, 5.072, 10.172], [3.477, 2.676, 13.344], [9.815, 1.931, 7.305], [0.899, 1.515, 5.205], [3.228, 0.19, 14.461], [9.45, 4.824, 7.635], [9.256, 0.728, 8.244], [8.181, 7.773, 7.733], [7.981, 8.925, 5.366], [5.201, 4.922, 12.824], [6.482, 1.865, 12.736], [8.751, 1.072, 5.089], [1.687, 9.627, 11.691], [6.491, 8.246, 9.683], [1.003, 2.662, 9.625], [2.025, 8.901, 19.006], [7.185, 8.941, 22.482], [5.344, 7.02, 17.189], [8.935, 6.357, 21.383], [5.432, 1.105, 21.381], [3.371, 4.966, 18.761], [5.433, 6.354, 21.384], [8.972, 6.11, 19.29], [7.281, 5.014, 18.807], [1.177, 1.567, 13.998], [7.495, 1.795, 18.687], [5.352, 5.918, 19.105], [1.932, 10.236, 22.852], [2.94, 8.945, 16.674], [0.188, 4.948, 20.904], [2.564, 4.888, 14.794], [0.184, 8.944, 22.483], [1.933, 6.355, 21.388], [0.18, 10.198, 20.899], [1.986, 0.925, 19.284], [0.434, 0.963, 17.205], [3.682, 10.193, 20.896], [0.184, 3.691, 22.485], [7.185, 2.218, 21.093], [1.931, 2.542, 22.908], [6.105, 3.405, 18.509], [7.156, 1.907, 14.625], [7.066, 1.602, 16.798], [8.775, 3.548, 18.62], [8.935, 7.792, 22.91], [1.433, 7.433, 15.36], [5.433, 10.234, 22.853], [6.191, 8.667, 14.031], [0.185, 7.474, 21.093], [10.372, 8.529, 17.7], [7.458, 4.081, 14.62], [8.932, 10.234, 22.857], [3.749, 9.897, 18.697], [8.935, 1.106, 21.382], [3.684, 8.941, 22.481], [0.251, 10.136, 18.716], [1.933, 7.795, 22.911], [5.538, 0.999, 19.09], [5.126, 8.603, 18.342], [7.186, 10.191, 20.897], [3.683, 7.467, 21.095], [3.428, 6.355, 17.352], [9.042, 0.744, 19.268], [1.695, 8.882, 13.121], [5.082, 2.201, 17.184], [0.183, 2.226, 21.09], [1.951, 2.045, 17.671], [5.259, 5.523, 15.431], [7.185, 7.468, 21.094], [8.931, 4.984, 22.854], [1.568, 7.51, 17.491], [5.198, 2.773, 15.273], [1.733, 6.155, 19.24], [5.434, 2.542, 22.907], [3.68, 4.941, 20.901], [10.473, 4.838, 18.76], [7.166, 5.896, 17.075], [7.181, 4.942, 20.899], [3.683, 2.218, 21.093], [5.432, 4.983, 22.857], [3.682, 3.69, 22.484], [8.935, 2.542, 22.91], [1.931, 1.107, 21.379], [1.585, 3.611, 18.868], [5.434, 7.793, 22.908], [7.184, 3.69, 22.482], [1.933, 4.985, 22.864], [9.266, 6.169, 15.105], [0.572, 5.553, 16.964], [0.562, 5.661, 14.832], [7.168, 6.977, 13.497], [4.268, 8.078, 14.225], [7.353, 5.863, 15.019], [4.236, 4.247, 14.346], [6.489, 7.881, 15.806], [3.569, 3.514, 17.373], [6.683, 10.448, 14.576], [0.714, 6.288, 12.998], [2.721, 8.864, 14.755], [9.083, 1.721, 14.415], [3.588, 0.885, 17.247]]}, "structure_after_r2SCAN": {"cell_angstrom": [10.5, 10.5, 28.0], "elements": "Si O Si Si Si O O O O Si O O Si O O O O O Si O O Si O O Si Si O Si O Si O O O O Si O O Si O Si O O O Si Si O Si Si Si O Si O O O Si O O O O O O O O Si O O O O O Si O O O Hf Hf Hf Hf Hf Hf O Hf O Hf O O O O O Hf Hf O O O O Hf O O O Hf O O O O O Hf O O O O Hf Hf Hf Hf O O O O O O O O Hf O Hf O O O Hf O O O O Hf O O O O Hf O Hf O O Hf O O O Ta O O Ta Ta O O O O Ta O O", "tags": "11110110001110111110001100100110001001000111100100111100011001000011011112122121111121212221122221111212121121221211221111211221112211222222122211111111111111", "positions_angstrom": [[9.255, 10.042, 10.753], [0.229, 10.012, 11.37], [5.383, 8.648, 10.738], [2.25, 7.354, 9.427], [8.864, 7.868, 6.248], [10.108, 2.222, 12.047], [1.3, 6.255, 10.175], [5.533, 2.681, 6.585], [7.373, 4.471, 5.945], [2.384, 2.802, 8.801], [0.193, 3.737, 14.293], [9.29, 3.839, 10.147], [4.681, 5.698, 11.562], [10.433, 10.126, 8.476], [4.372, 9.621, 9.938], [8.919, 0.879, 9.801], [9.014, 8.54, 10.131], [3.458, 1.786, 9.574], [7.967, 7.612, 9.311], [9.747, 3.645, 5.296], [7.304, 3.575, 8.389], [9.928, 2.061, 5.676], [5.019, 7.293, 11.529], [2.659, 0.356, 11.947], [4.35, 5.27, 8.705], [6.373, 3.944, 7.096], [2.277, 8.534, 10.555], [0.784, 9.171, 7.464], [3.167, 4.187, 8.586], [1.533, 5.645, 11.677], [1.113, 4.12, 11.573], [6.188, 0.344, 5.566], [8.029, 0.079, 7.412], [1.421, 7.861, 8.149], [0.083, 3.159, 10.824], [2.064, 2.247, 7.337], [4.922, 0.519, 7.919], [6.639, 0.553, 11.754], [10.311, 8.581, 6.327], [8.949, 4.845, 6.078], [3.718, 6.763, 8.784], [3.114, 5.72, 11.859], [8.111, 10.342, 11.843], [8.513, 4.571, 8.958], [4.639, 0.676, 9.486], [1.906, 10.106, 6.781], [2.13, 1.106, 6.204], [10.436, 2.253, 13.66], [5.07, 1.144, 6.419], [5.334, 5.141, 7.436], [2.787, 1.138, 13.392], [5.812, 9.587, 12.05], [5.984, 1.043, 10.339], [8.03, 6.007, 9.576], [7.746, 10.481, 5.806], [3.649, 1.097, 5.62], [9.071, 6.394, 5.573], [5.098, 5.042, 10.135], [3.653, 2.481, 13.342], [9.815, 1.931, 7.305], [0.899, 1.515, 5.205], [3.326, 0.038, 14.487], [9.45, 4.824, 7.635], [9.256, 0.728, 8.244], [8.181, 7.773, 7.733], [7.981, 8.925, 5.366], [5.246, 4.812, 12.78], [6.556, 1.748, 12.778], [8.751, 1.072, 5.089], [1.726, 9.524, 11.727], [6.528, 8.229, 9.697], [0.996, 2.618, 9.599], [2.251, 8.579, 19.018], [7.411, 8.582, 22.478], [5.556, 6.728, 17.177], [9.161, 5.998, 21.38], [5.659, 0.746, 21.377], [3.58, 4.674, 18.756], [5.659, 5.995, 21.381], [9.191, 5.781, 19.286], [7.497, 4.717, 18.79], [1.294, 1.432, 13.937], [7.712, 1.482, 18.682], [5.574, 5.615, 19.097], [2.158, 9.877, 22.848], [3.094, 8.725, 16.682], [0.414, 4.589, 20.9], [2.73, 4.686, 14.737], [0.41, 8.585, 22.479], [2.159, 5.996, 21.384], [0.407, 9.838, 20.895], [2.206, 0.602, 19.282], [0.677, 0.613, 17.195], [3.908, 9.834, 20.893], [0.41, 3.332, 22.481], [7.411, 1.859, 21.089], [2.158, 2.183, 22.905], [6.324, 3.1, 18.528], [7.303, 1.71, 14.632], [7.264, 1.343, 16.785], [8.988, 3.236, 18.598], [9.161, 7.434, 22.906], [1.618, 7.208, 15.371], [5.659, 9.875, 22.85], [6.335, 8.48, 14.012], [0.411, 7.115, 21.089], [10.573, 8.197, 17.732], [7.613, 3.909, 14.542], [9.158, 9.875, 22.854], [3.962, 9.605, 18.683], [9.161, 0.747, 21.379], [3.91, 8.582, 22.478], [0.46, 9.808, 18.722], [2.16, 7.436, 22.908], [5.752, 0.683, 19.095], [5.332, 8.319, 18.311], [7.412, 9.832, 20.894], [3.909, 7.108, 21.092], [3.64, 6.076, 17.364], [9.258, 0.42, 19.257], [1.764, 8.761, 13.151], [5.293, 1.939, 17.189], [0.409, 1.866, 21.086], [2.165, 1.721, 17.673], [5.432, 5.327, 15.403], [7.411, 7.109, 21.09], [9.157, 4.624, 22.851], [1.787, 7.226, 17.499], [5.382, 2.578, 15.298], [1.935, 5.83, 19.232], [5.66, 2.183, 22.903], [3.906, 4.582, 20.898], [10.687, 4.524, 18.741], [7.363, 5.611, 17.05], [7.407, 4.583, 20.895], [3.909, 1.86, 21.09], [5.658, 4.624, 22.853], [3.908, 3.331, 22.481], [9.161, 2.183, 22.907], [2.157, 0.748, 21.376], [1.78, 3.292, 18.851], [5.66, 7.434, 22.904], [7.41, 3.33, 22.479], [2.16, 4.626, 22.86], [9.424, 6.011, 15.108], [0.768, 5.27, 16.936], [0.712, 5.483, 14.835], [7.318, 6.8, 13.452], [4.394, 7.943, 14.21], [7.528, 5.682, 14.971], [4.403, 4.052, 14.329], [6.65, 7.643, 15.769], [3.773, 3.232, 17.387], [6.845, 10.25, 14.55], [0.813, 6.17, 13.018], [2.842, 8.697, 14.765], [9.23, 1.549, 14.416], [3.821, 0.609, 17.256]]}, "run_times": ["melt and quench of 2 cells with the learned potential PET-MAD, 64 runs (158 atoms): 1,997 to 5,531 s each on 4 vCPUs (AMD EPYC, Intel Xeon).", "r²SCAN relaxation, 128 runs (158 atoms): 118 to 1,079 s each on 16 vCPUs (AMD EPYC, Intel Xeon).", "HSE06 single point, 4 runs (158 atoms): 459 to 984 s each on 16 vCPUs (AMD EPYC, Intel Xeon)."]}